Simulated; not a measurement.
{"formula": "La2Pd3PtGe4", "space_group": "P-4m2", "property": "relaxed structure and formation energy", "method": {"name": "r²SCAN", "program": "dft", "known_error": "On alloys and other crystals with few anions or none in our tests, it missed measured formation enthalpies by 0.05 eV per atom and volumes by 1.5% on average. Its competing phases and elements may have used any of our builds. Put on one zero, their energies agreed within 0.13 meV per atom in nine of ten, but about one magnetic run in fifty ended in another state."}, "notes": ["A learned potential took the relaxation's first steps, and DFT finished it. No distortion of lower symmetry was looked for, except any that an order of spins or orbitals brings, so the crystal may be unstable against one.", "The values with spin–orbit coupling rest on a further run, with no atom moved. All the others leave it out.", "The hull is built from a list of measured and predicted phases of these elements, in the same method. Most of those were relaxed by a learned potential and then loosely by DFT, which in a few left the potential's cell as it was.", "In our tests the cohesive energies of 22 transition metals missed by 0.4 eV per atom on average, and a compound carries its elements' errors in proportion.", "The states at the Fermi level are averaged over about 0.1 eV.", "A label such as Pd1 counts that element's sites, in the structure's order.", "The formation energy is relative to double hcp La, fcc Pd (ferromagnetic in r²SCAN, unlike the real metal; the moments lower that metal by about 10 meV per Pd atom), fcc Pt and diamond Ge."], "values": {"formation_energy_eV_per_atom": -0.911, "energy_above_hull_meV_per_atom": 27, "cohesive_energy_eV_per_atom": 5.05, "band_gap_eV": 0.0, "states_at_fermi_level_per_eV_per_atom": 0.56, "unenhanced_sommerfeld_coefficient_mJ_per_K2_per_mol_of_atoms": 1.31, "density_g_per_cm3": 9.23, "volume_Å3_per_atom": 19.47, "magnetic_order": "none", "formation_energy_with_spin_orbit_eV_per_atom": -0.906, "band_gap_with_spin_orbit_eV": 0.0, "states_at_fermi_level_with_spin_orbit_per_eV_per_atom": 0.55, "dimensions_of_bonding": 3, "is_polar": false, "nearest_neighbours_Å": {"Pd–Ge": 2.5, "Pt–Ge": 2.55, "La–Ge": 3.31}, "neighbours": {"La": "8 Ge (4 at 3.31 and 4 at 3.36 Å), 6 Pd (4 at 3.34 and 2 at 3.37 Å) and 2 Pt at 3.37 Å [1 more Ge at 3.83 Å]", "Pd1": "4 Ge at 2.55 Å, 4 Pt at 3.11 Å and 4 La at 3.37 Å", "Pd2": "5 Ge (1 at 2.50 and 4 at 2.53 Å) and 4 La at 3.34 Å", "Pt": "4 Ge at 2.55 Å, 4 Pd at 3.11 Å and 4 La at 3.37 Å", "Ge1 and Ge2": "4 Pd at 2.53 Å, 4 Ge at 3.11 Å and 4 La at 3.31 Å", "Ge3": "3 Pd (1 at 2.50 and 2 at 2.55 Å), 2 Pt at 2.55 Å and 4 La at 3.36 Å [1 more La at 3.83 Å]"}, "shortest_distances_of_other_pairs_Å": {"Pd–Pd": 3.99}, "lowest_mixture_of_other_formulas": [{"formula": "LaPd2Ge2", "space_group": "I4/mmm", "share_of_atoms": 0.5, "formation_energy_eV_per_atom": -0.886, "structure_is_from": "the Materials Project"}, {"formula": "LaPdPtGe2", "space_group": "P4/nmm", "share_of_atoms": 0.5, "formation_energy_eV_per_atom": -0.991, "structure_is_from": "OQMD"}], "energy_above_that_mixture_meV_per_atom": 27}, "structure": {"cell": {"a": 4.4, "c": 10.056}, "sites": [["La", "2g", 0, 0.5, 0.2539], ["Pd", "1a", 0, 0, 0], ["Pd", "2g", 0, 0.5, 0.6246], ["Pt", "1b", 0.5, 0.5, 0], ["Ge", "1c", 0.5, 0.5, 0.5], ["Ge", "1d", 0, 0, 0.5], ["Ge", "2g", 0, 0.5, 0.8728]], "relaxed_in": "r²SCAN", "before_relaxation": {"source": "a calculated one from the Alexandria database", "space_group": "P-4m2", "cell": {"a": 4.413, "c": 10.171}, "sites": [["La", "2g", 0, 0.5, 0.2528], ["Pd", "1a", 0, 0, 0], ["Pd", "2g", 0, 0.5, 0.627], ["Pt", "1b", 0.5, 0.5, 0], ["Ge", "1c", 0.5, 0.5, 0.5], ["Ge", "1d", 0, 0, 0.5], ["Ge", "2g", 0, 0.5, 0.872]]}}, "notes_on_the_results": {"notes": ["Another structure of this formula, one from the Materials Project in space group P-4m2 too but with its atoms arranged differently, lies 7 meV per atom above the crystal.", "No lower state came from starting with parallel spins."]}, "run_times": {"relaxation_and_ground_state": ["The learned potential PET-MAD, first guess at the structure, which DFT may not use (10 atoms): 11 s on 4 vCPUs (AMD EPYC).", "r²SCAN single point, 5 runs (10 atoms): from 12 s (192 k-points, light settings) to 26 s (486 k-points) on 4 vCPUs (AMD EPYC), summing to 93 s.", "r²SCAN relaxation (10 atoms, 196 k-points, 5 steps): 19 s on 4 vCPUs (AMD EPYC).", "r²SCAN relaxation (10 atoms, 486 k-points, 4 steps): 19 s on 16 vCPUs (AMD EPYC).", "r²SCAN single point with band energies (10 atoms, 256 k-points, bands at 115 k-points): 15 s on 16 vCPUs (AMD EPYC).", "r²SCAN single point with density of states (10 atoms, 147 k-points, 1,176-point k-mesh for the density of states): 15 s on 16 vCPUs (AMD EPYC).", "r²SCAN+SOC single point with density of states (10 atoms, 147 k-points, 1,176-point k-mesh for the density of states): 49 s on 16 vCPUs (AMD EPYC).", "Together these used 34 vCPU-minutes."]}}